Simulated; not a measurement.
{"formula": "La6As3PS2", "space_group": "C2/m", "property": "relaxed structure and formation energy", "method": {"name": "r²SCAN+rVV10", "program": "dft"}, "notes": ["A learned potential took the relaxation's first steps, and DFT finished it. No distortion of lower symmetry was looked for, except any that an order of spins or orbitals brings, so the crystal may be unstable against one.", "The hull is built from a list of measured and predicted phases of these elements, in the same method. Most of those were relaxed by a learned potential and then loosely by DFT, which in a few left the potential's cell as it was.", "The states at the Fermi level are averaged over about 0.1 eV.", "A label such as La1 counts that element's sites, in the structure's order.", "Our list of phases has no other structure of this formula, so none was compared."], "structure": {"cell": {"a": 18.639, "b": 4.286, "c": 8.552, "beta": 103.04}, "sites": [["La", "4i", 0.1647, 0, 0.5821], ["La", "4i", 0.1662, 0, 0.0828], ["La", "4i", 0.4997, 0, 0.2546], ["As", "2a", 0, 0, 0], ["As", "4i", 0.3324, 0, 0.6682], ["P", "2c", 0, 0, 0.5], ["S", "4i", 0.3323, 0, 0.165]], "relaxed_in": "r²SCAN+rVV10", "before_relaxation": {"source": "a calculated one from the Alexandria database", "space_group": "C2/m", "cell": {"a": 18.695, "b": 4.298, "c": 8.569, "beta": 103.1}, "sites": [["La", "4i", 0.1646, 0, 0.5825], ["La", "4i", 0.1664, 0, 0.0825], ["La", "4i", 0.4996, 0, 0.2549], ["As", "2a", 0, 0, 0], ["As", "4i", 0.3324, 0, 0.668], ["P", "2c", 0, 0, 0.5], ["S", "4i", 0.3324, 0, 0.165]]}}, "values": {"formation_energy_eV_per_atom": -2.075, "energy_above_hull_meV_per_atom": 7, "cohesive_energy_eV_per_atom": 5.76, "band_gap_eV": 0.0, "states_at_fermi_level_per_eV_per_atom": 0.31, "unenhanced_sommerfeld_coefficient_mJ_per_K2_per_mol_of_atoms": 0.73, "density_g_per_cm3": 5.75, "volume_Å3_per_atom": 27.73, "magnetic_order": "none", "dimensions_of_bonding": 3, "is_polar": false, "nearest_neighbours_Å": {"La–P": 2.99, "La–As": 3.02, "La–S": 3.02}, "neighbours": {"La1": "1 P at 2.99 Å, 2 S at 3.04 Å and 3 As at 3.04 Å [LaPS₂As₃ octahedron]", "La2": "3 As at 3.02 Å and 3 S at 3.02 Å [LaAs₃S₃ octahedron]", "La3": "2 P at 3.00 Å, 1 S at 3.04 Å and 3 As (1 at 3.05 and 2 at 3.06 Å) [LaP₂SAs₃ octahedron]", "As1 and As2": "6 La at 3.02 to 3.06 Å", "P": "6 La (2 at 2.99 and 4 at 3.00 Å)", "S": "6 La (3 at 3.02 and 3 at 3.04 Å)"}, "lowest_mixture_of_other_formulas": [{"formula": "La3As2S", "space_group": "Immm", "share_of_atoms": 0.75, "formation_energy_eV_per_atom": -2.078, "structure_is_from": "Alexandria"}, {"formula": "La3P2S", "space_group": "Immm", "share_of_atoms": 0.25, "formation_energy_eV_per_atom": -2.094, "structure_is_from": "Alexandria"}], "energy_above_that_mixture_meV_per_atom": 7}, "notes_on_the_results": {"notes": ["Through its 3 As, 1 P and 2 S, La1 shares edges with 12 La, and corners with 6 La (La–P/S/As–La 178 to 180°). Through its 3 As and 3 S, La2 shares edges with 12 La, and corners with 6 La (La–As/S–La 178 to 180°). Through its 3 As, 2 P and 1 S, La3 shares edges with 12 La, and corners with 6 La (La–P/S/As–La 179 to 180°).", "The formation energy is relative to double hcp La, grey As, black P (measured enthalpies usually start from red P or else from white P, which lies higher) and orthorhombic S₈.", "No lower state came from starting with parallel spins."], "on_the_method": {"known_error": "On compounds with a large volume per atom in our tests, it missed measured formation enthalpies by 0.06 eV per atom and volumes by 1.7% on average. Its competing phases and elements may have used any of our builds. Put on one zero, their energies agreed within 0.13 meV per atom in nine of ten, but about one magnetic run in fifty ended in another state."}}, "run_times": {"relaxation_and_ground_state": ["The learned potential PET-MAD, first guess at the structure, which DFT may not use (12 atoms): 8 s on 4 vCPUs (Intel Xeon).", "r²SCAN+rVV10 single point (12 atoms, 36 k-points, spin-polarised): 21 s on 4 vCPUs (AMD EPYC).", "r²SCAN+rVV10 single point, 4 runs (12 atoms): from 7 s (108 k-points, light settings) to 18 s (288 k-points) on 16 vCPUs (AMD EPYC), summing to 50 s.", "r²SCAN+rVV10 relaxation (12 atoms, 135 k-points, 4 steps): 16 s on 16 vCPUs (AMD EPYC).", "r²SCAN+rVV10 single point with band energies (12 atoms, 162 k-points, bands at 204 k-points): 25 s on 16 vCPUs (AMD EPYC).", "Together these used 26 vCPU-minutes."]}}